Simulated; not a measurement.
{"formula": "Sr3Zn8Al3", "space_group": "Immm", "property": "relaxed structure and formation energy", "method": {"name": "r²SCAN", "program": "dft", "known_error": "On alloys and other crystals with few anions or none in our tests, it missed measured formation enthalpies by 0.05 eV per atom and volumes by 1.5% on average. Its competing phases and elements may have used any of our builds. Put on one zero, their energies agreed within 0.13 meV per atom in nine of ten, but about one magnetic run in fifty ended in another state."}, "notes": ["A learned potential took the relaxation's first steps, and DFT finished it. No distortion of lower symmetry was looked for, except any that an order of spins or orbitals brings, so the crystal may be unstable against one.", "The hull is built from a list of measured and predicted phases of these elements, in the same method. Most of those were relaxed by a learned potential and then loosely by DFT, which in a few left the potential's cell as it was.", "The states at the Fermi level are averaged over about 0.1 eV.", "A label such as Sr1 counts that element's sites, in the structure's order.", "The formation energy is relative to fcc Sr (ferromagnetic in r²SCAN, unlike the real metal; the moments lower that metal by about 8 meV per Sr atom), hcp Zn and fcc Al.", "Our list of phases has no other structure of this formula, so none was compared."], "values": {"formation_energy_eV_per_atom": -0.237, "energy_above_hull_meV_per_atom": 58, "cohesive_energy_eV_per_atom": 2.23, "band_gap_eV": 0.0, "states_at_fermi_level_per_eV_per_atom": 0.43, "unenhanced_sommerfeld_coefficient_mJ_per_K2_per_mol_of_atoms": 1.02, "density_g_per_cm3": 5.09, "volume_Å3_per_atom": 20.21, "magnetic_order": "none", "dimensions_of_bonding": 3, "is_polar": false, "nearest_neighbours_Å": {"Zn–Zn": 2.6, "Zn–Al": 2.63, "Sr–Zn": 3.15}, "neighbours": {"Sr1": "12 Zn (4 at 3.24 and 8 at 3.40 Å), 4 Al at 3.63 Å and 2 Sr at 3.95 Å", "Sr2": "12 Zn at 3.15 to 3.53 Å, 4 Al (2 at 3.33 and 2 at 3.46 Å) and 1 Sr at 3.95 Å", "Zn1": "3 Zn (2 at 2.60 and 1 at 2.80 Å), 3 Al (1 at 2.75 and 2 at 2.79 Å) and 4 Sr (2 at 3.20, 1 at 3.24 and 1 at 3.53 Å) [1 more Zn at 3.45 Å]", "Zn2": "4 Zn (2 at 2.60, 1 at 2.80 and 1 at 2.85 Å), 1 Al at 2.63 Å and 5 Sr (2 at 3.15, 2 at 3.40 and 1 at 3.49 Å)", "Al1": "4 Zn at 2.75 Å, 4 Al at 2.95 Å and 4 Sr at 3.46 Å", "Al2": "6 Zn (2 at 2.63 and 4 at 2.79 Å), 2 Al at 2.95 Å and 4 Sr (2 at 3.33 and 2 at 3.63 Å)"}, "lowest_mixture_of_other_formulas": [{"formula": "SrZn2Al2", "space_group": "I4/mmm", "share_of_atoms": 0.536, "formation_energy_eV_per_atom": -0.329, "structure_is_by_analogy": true}, {"formula": "SrZn5", "space_group": "Pnma", "share_of_atoms": 0.286, "formation_energy_eV_per_atom": -0.26, "structure_is_from": "the Materials Project"}, {"formula": "SrZn2", "space_group": "Imma", "share_of_atoms": 0.179, "formation_energy_eV_per_atom": -0.246, "structure_is_from": "the Materials Project"}], "energy_above_that_mixture_meV_per_atom": 58}, "structure": {"cell": {"a": 4.381, "b": 9.757, "c": 13.24}, "sites": [["Sr", "2a", 0, 0, 0], ["Sr", "4i", 0, 0, 0.298], ["Zn", "8l", 0, 0.2813, 0.1304], ["Zn", "8l", 0, 0.3541, 0.3353], ["Al", "2d", 0.5, 0, 0.5], ["Al", "4h", 0, 0.2028, 0.5]], "relaxed_in": "r²SCAN", "before_relaxation": {"source": "a calculated one from the Alexandria database", "space_group": "Immm", "cell": {"a": 4.458, "b": 9.787, "c": 13.367}, "sites": [["Sr", "2a", 0, 0, 0], ["Sr", "4i", 0, 0, 0.2998], ["Zn", "8l", 0, 0.2824, 0.1306], ["Zn", "8l", 0, 0.3565, 0.3368], ["Al", "2d", 0.5, 0, 0.5], ["Al", "4h", 0, 0.1997, 0.5]]}}, "notes_on_the_results": {"notes": ["No lower state came from starting with parallel spins."]}, "run_times": {"relaxation_and_ground_state": ["The learned potential PET-MAD, first guess at the structure, which DFT may not use (14 atoms): 14 s on 4 vCPUs (AMD EPYC).", "r²SCAN single point, 2 runs (14 atoms): 16 s (135 k-points, light settings) and 17 s (40 k-points, spin-polarised) on 4 vCPUs (AMD EPYC).", "r²SCAN single point, 3 runs (14 atoms): from 9 s to 12 s (both of those: 135 k-points, spin-polarised, light settings) on 16 vCPUs (AMD EPYC), summing to 32 s.", "r²SCAN relaxation, 2 runs (14 atoms): 21 s (135 k-points, 7 steps) and 22 s (324 k-points, 6 steps) on 16 vCPUs (AMD EPYC).", "r²SCAN single point with band energies (14 atoms, 160 k-points, bands at 148 k-points): 23 s on 16 vCPUs (AMD EPYC).", "Together these used 29 vCPU-minutes."]}}